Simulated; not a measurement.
{"property": "XPS core-level shifts at a defect", "host": "rock-salt MgO", "formula": "MgO", "space_group": "Fm-3m", "defect": "Li on a site of Mg next to a vacancy of O", "symbol": "Li_Mg–v_O(-1)", "charge": -1, "series": ["Core-level shifts of Li in rock-salt MgO", "Core-level shifts of the host's atoms around a guest on a site of Mg next to a vacancy of O in rock-salt MgO"], "method": "Every value is calculated by DFT, and not measured, in the plane-wave PAW program VASP 6.6.1. The cell has 160 sites, on a lattice from r²SCAN in our DFT code, with one mean-value k-point, a cutoff of 410 eV and the PAW files Li_GW, Mg_GW and O. The start is the lowest state of this charge in an earlier search of many sites, shapes and spins, in r²SCAN and HSE06. Its relaxation is in the meta-GGA r²SCAN, as a closed shell. That state's bonds, charges and core levels are used to choose at most three atoms, within 5.5 Å of the defect. On that structure, r²SCAN, the screened hybrid HSE06 and the GGA PBEsol give each one's binding energy as the difference of two total energies (ΔSCF), without and with a whole core hole. Its electron leaves the cell, the valence electrons relax, and the atoms and the other core electrons are held. The hole has no spin, and there is no spin–orbit coupling. Such an energy holds a constant of the PAW file, so only its shift is given, from a reference in the same supercell. Our own code aligns each cell with the perfect one by its far atoms' core levels, and takes out the potential of a charged defect's images, as Kumagai and Oba's point charges (Phys. Rev. B 89, 195205) in the crystal's calculated static permittivity. Bader charges are from critic2, with the smooth valence density summed in the whole density's basins, so they can differ from all-electron ones. The warm-ups start from neutral atoms' density, which in a charged cell draws a harmless warning from VASP's mixer (BRMIX).", "definitions": "A positive shift is to a higher binding energy. It's that between two peaks of one sample, with one Fermi level, in the limit of few defects. A defect that moves the Fermi level also moves all the peaks together, which isn't counted. A charged defect's own potential is counted, with no screening by free carriers or by a nearby defect of the other sign. The initial-state part is from the Kohn–Sham core level in the ground state, and the screening part is the rest, which is negative where the electrons screen the hole better than at the reference. The final state is the one that an SCF with a closed shell reached, and there are no satellites, widths or intensities. Few atoms lie beside a dilute defect, so a shift doesn't show that its peak could be seen. A small v is a vacancy.", "lab_check": "This method missed its lab check, whose mark was a mean miss of 25%. On 36 shifts of a host's atom with one or two known bonds changed, r²SCAN's mean miss was 0.63 eV, or 56% of the measured shifts' mean size (59% in HSE06 and 52% in PBEsol). Of the 34 that were measured at 0.3 eV or more, it gave 33 the right sign and 1 almost no shift, but it gave the smaller shift of Si–H in silicon the wrong sign. All are lines of O, C, Si, Ge or As, so no metal's line was checked, and none was measured at a lone defect in a bulk crystal. They are of the same bond at a surface, at an interface or in a film, where its strain, screening and charge differ. Our shift was too large in 13 of the 14 where our defect was charged (mostly O–H), and too small in 15 of the 22 where it was neutral. On 6 shifts between two forms of a guest, mostly in heavily doped or implanted samples, r²SCAN's mean miss was 2.55 eV (89%), with every sign right. Most of that miss is from two shifts in SiO₂ between forms of opposite charge, which it made about 2.5 times too large.", "known_error": "In our tests in r²SCAN, a cell about twice as large moved 35 shifts at 16 charged defects by a mean 0.02 eV (1.5% of their mean size) and at most 0.08, and 12 shifts at 6 neutral ones by a mean 0.04 eV (6%) and at most 0.15, at a deep defect in silicon. A cutoff of 600 eV with harder PAW files for the light elements moved 20 shifts by a mean 0.01 eV (0.7%). Like atoms' core levels in the perfect cells differ by up to 0.04 eV, and mostly by under 0.01, so a shift of under 0.1 eV means little. Searching 61 defects again, with three times the random moves, found a lower state at 7 of their 183 stable charges (4%).", "notes": ["In r²SCAN 1.23 electrons lie in Bader basins with no nucleus, in the vacancy or in bonds, and no atom's charge counts them.", "In our test on one pair of gas molecules, the frozen core of this PAW file for Mg made the Mg 2p shift 13% larger than all-electron ΔSCF's in PySCF."], "lines": [{"line": "Li 1s", "atom": "Li1", "which": "the defect's own Li", "neighbours_in_r²SCAN": "5 O at 2.08 to 2.17 Å", "Bader_charge_in_r²SCAN_e": 0.85, "against": "the line of Li_Mg(-1) in the same crystal", "shift_eV": {"r²SCAN": -0.35, "HSE06": -0.34, "PBEsol": -0.3}, "agreement_between_methods": "The three methods agree on the sign. They span 0.05 eV, or 15% of their mean size.", "parts_in_r²SCAN_eV": {"initial_state": 0.0, "screening": -0.35}, "alignment_and_images_included_in_r²SCAN_eV": -0.03, "reference_sites_in_r²SCAN": [{"neighbours": "6 O at 2.16 Å", "Bader_charge_e": 0.86}]}, {"line": "O 1s", "atom": "O10", "which": "the O whose bonds the defect changes most, or one of several such, which is on or near a site of its own, 2.2 Å from the nearest part of the defect", "neighbours_in_r²SCAN": "5 Mg at 2.04 to 2.08 Å and 1 Li at 2.17 Å", "Bader_charge_in_r²SCAN_e": -1.67, "against": "the line of O in the perfect crystal", "shift_eV": {"r²SCAN": -0.84, "HSE06": -0.83, "PBEsol": -0.8}, "agreement_between_methods": "The three methods agree on the sign. They span 0.04 eV, or 5% of their mean size.", "parts_in_r²SCAN_eV": {"initial_state": -0.74, "screening": -0.1}, "alignment_and_images_included_in_r²SCAN_eV": -0.44, "reference_sites_in_r²SCAN": [{"neighbours": "6 Mg at 2.10 Å", "Bader_charge_e": -1.67}]}, {"line": "Mg 2p", "atom": "Mg7", "which": "the Mg whose bonds the defect changes most, or one of several such, which is on or near a site of its own, 2.1 Å from the nearest part of the defect", "neighbours_in_r²SCAN": "5 O at 2.11 to 2.12 Å", "Bader_charge_in_r²SCAN_e": 1.62, "against": "the line of Mg in the perfect crystal", "shift_eV": {"r²SCAN": -0.85, "HSE06": -0.81, "PBEsol": -0.75}, "agreement_between_methods": "The three methods agree on the sign. They span 0.10 eV, or 12% of their mean size.", "parts_in_r²SCAN_eV": {"initial_state": -0.42, "screening": -0.43}, "alignment_and_images_included_in_r²SCAN_eV": -0.43, "reference_sites_in_r²SCAN": [{"neighbours": "6 O at 2.10 Å", "Bader_charge_e": 1.67}]}], "structure_in_r²SCAN": {"shape": "One Li lies on a 6-fold site of Mg, with 5 O at 2.08 to 2.17 Å. A 6-fold site of O is empty, 2.19 Å from the Li.", "largest_force_eV_per_Å": 0.02, "triplet_above_the_closed_shell_at_this_structure_and_k_point_eV": 3.15, "nearest_and_most_shifted_atoms": {"columns": "atom, x, y and z (Å from the defect's middle), Bader charge (e), and initial-state shift (eV; Li 1s, Mg 2p and O 1s) from its own site in the perfect crystal, or for one of the defect's own atoms from its reference", "rows": ["Li1 -1.093 -0.002 0.001 +0.85 +0.00", "O2 -3.169 0.002 -0.001 -1.66 -0.72", "Mg3 1.062 0.002 -2.089 +1.62 -0.39", "Mg4 1.062 -2.087 -0.002 +1.62 -0.39", "Mg5 1.061 0.002 2.088 +1.62 -0.39", "Mg6 1.062 2.091 -0.002 +1.62 -0.39", "Mg7 3.186 0.002 -0.001 +1.62 -0.42", "O8 -1.015 -2.162 -0.002 -1.67 -0.74", "O9 -1.016 0.002 2.163 -1.67 -0.74", "O10 -1.015 0.002 -2.167 -1.67 -0.74", "O11 -1.015 2.167 -0.002 -1.67 -0.74", "Mg12 -3.084 -2.073 -0.001 +1.67 -0.41", "Mg13 -3.084 0.002 2.073 +1.67 -0.40", "Mg14 -3.083 0.002 -2.077 +1.67 -0.41", "Mg15 -3.084 2.077 -0.001 +1.67 -0.41", "Mg16 -1.008 -2.067 2.067 +1.67 -0.42", "Mg17 -1.012 0.002 4.203 +1.66 -0.43", "Mg18 -1.010 0.002 -4.206 +1.66 -0.43", "Mg19 -1.011 4.207 -0.002 +1.66 -0.43"]}, "references": {"Li_Mg(-1)": "One Li lies on a 6-fold site of Mg, with 6 O at 2.16 Å."}, "primitive_cell_Å": ["2.1019 -2.1019 0.0000", "-2.1019 0.0000 -2.1019", "2.1019 2.1019 0.0000"], "supercell_matrix": [[1, 4, 5], [-1, -2, 3], [3, -2, -1]], "nearest_image_Å": 12.6}, "run_times": ["r²SCAN relaxation in VASP, with core levels and a triplet's single point, 2 runs (159 to 160 atoms): 426 to 728 s each on 16 vCPUs (AMD EPYC, Intel Xeon).", "r²SCAN relaxation of the perfect cell in VASP, with core levels and Bader charges (160 atoms): 262 s on 16 vCPUs (AMD EPYC).", "r²SCAN single point in VASP, and its Bader charges in critic2, 3 runs (159 to 160 atoms): 197 to 300 s each on 16 vCPUs (AMD EPYC, Intel Xeon).", "r²SCAN single points without a core hole and with each, in VASP, from a semilocal warm-up, 4 runs (159 to 160 atoms): 244 to 695 s each on 16 vCPUs (AMD EPYC).", "HSE06 single point without a core hole, in VASP, from a semilocal warm-up, 3 runs (159 to 160 atoms): 462 to 621 s each on 16 vCPUs (AMD EPYC).", "HSE06 single point with a core hole, in VASP, from a semilocal warm-up, 6 runs (159 to 160 atoms): 429 to 730 s each on 16 vCPUs (AMD EPYC, Intel Xeon).", "PBEsol single points without a core hole and with each, in VASP, from a semilocal warm-up, 4 runs (159 to 160 atoms): 115 to 338 s each on 16 vCPUs (AMD EPYC).", "PBEsol single point without a core hole, in VASP, from a semilocal warm-up (160 atoms): 59 s on 16 vCPUs (AMD EPYC)."]}